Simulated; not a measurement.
{"formula": "C26H24CuN6O6", "space_group": "P-1", "property": "magnetic ground state among collinear orders", "method": {"name": "r²SCAN+rVV10", "program": "dft", "known_error": "On insulators without a U in our tests, it told rightly whether a magnet has a net moment or is an antiferromagnet in 124 of 135, missed measured ordered moments by 0.4 μB on average, and gave an order to 9 of 22 that really have none. Its competing phases and elements may have used any of our builds. Put on one zero, their energies agreed within 0.13 meV per atom in nine of ten, but about one magnetic run in fifty ended in another state."}, "notes": ["The moments are spins alone, and a site's is that within a sphere whose radius is about 0.4 of its atom's shortest bond.", "A label such as N1 counts that element's sites, in the structure's order.", "r²SCAN binds monovalent Cu in oxides too weakly against divalent Cu and the metal, by about 0.1 eV for each Cu atom in our test against measurement. So it makes Cu₂O unstable against CuO and Cu, though the real one is stable.", "Without a U, the gap in r²SCAN+rVV10 of a compound with moments on an open d shell can be several times too narrow."], "caution": "Some of these results are doubtful; see the notes after them.", "values": {"magnetic_order": "ferromagnetic", "kind_of_order_is_decided_in_this_method": false, "net_moment_μB_per_formula_unit": 1.0, "magnetisation_T": 0.019, "site_moments_μB": {"N1": 0.05, "Cu": 0.64, "O1": 0.07}}, "structure": {"cell": {"a": 7.943, "b": 8.238, "c": 9.954, "alpha": 77.03, "beta": 71.19, "gamma": 82.76}, "sites": [["N", "2i", 0.1544, 0.0437, 0.1047], ["N", "2i", 0.4101, 0.6429, 0.2849], ["N", "2i", 0.4565, 0.1958, 0.3234], ["H", "2i", 0.0251, 0.0455, 0.6975], ["H", "2i", 0.0282, 0.643, 0.5596], ["H", "2i", 0.0828, 0.4458, 0.13], ["H", "2i", 0.14, 0.0424, 0.4453], ["H", "2i", 0.1518, 0.5949, 0.3093], ["H", "2i", 0.2278, 0.4593, 0.9483], ["H", "2i", 0.2268, 0.7325, 0.6751], ["H", "2i", 0.3026, 0.5108, 0.0809], ["H", "2i", 0.3499, 0.1363, 0.9178], ["H", "2i", 0.3433, 0.2996, 0.7144], ["H", "2i", 0.4193, 0.7721, 0.7443], ["H", "2i", 0.4657, 0.7766, 0.9572], ["Cu", "1a", 0, 0, 0], ["C", "2i", 0.0983, 0.0172, 0.2497], ["C", "2i", 0.1275, 0.6965, 0.0053], ["C", "2i", 0.1861, 0.5161, 0.0436], ["C", "2i", 0.1689, 0.6556, 0.5033], ["C", "2i", 0.1905, 0.0654, 0.3291], ["C", "2i", 0.2386, 0.6277, 0.3628], ["C", "2i", 0.2802, 0.7065, 0.5665], ["C", "2i", 0.3085, 0.1164, 0.0347], ["C", "2i", 0.3514, 0.1426, 0.2562], ["C", "2i", 0.4045, 0.2162, 0.4643], ["C", "2i", 0.4107, 0.1657, 0.105], ["C", "2i", 0.4589, 0.7259, 0.4863], ["C", "2i", 0.4834, 0.31, 0.6529], ["O", "2i", 0.0005, 0.2413, 0.9024], ["O", "2i", 0.2097, 0.7828, 0.8859], ["O", "2i", 0.2542, 0.1899, 0.5472]], "relaxed_in": "r²SCAN+rVV10", "starting_structure": "a measured one from the Crystallography Open Database"}, "ground_state": {"method": "r²SCAN+rVV10", "program": "dft", "energy_above_hull_meV_per_atom": 203}, "notes_on_the_results": {"notes": ["Its volume ends 5% smaller than in the measured structure from which it began. The calculation leaves out thermal and zero-point expansion.", "The magnetic order is undecided, since the lowest states are too close to rank with confidence. One of them has opposed spins and no net moment, and the values are for another. The spins lie 7.9 Å or more apart and hardly couple, so they would be paramagnetic at all but the lowest temperatures.", "This is the lowest state found from nine collinear starts. With the full k-points, and relaxed only where that promised a gain, the best other state, in which the share of Cu–Cu pairs that are opposed is none at 7.94 Å, all at 8.24 Å and none at 9.95 Å, lies within 0.1 meV per Cu of it."]}}